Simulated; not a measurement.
{"subject": "A step of wet etching: the Si–O bond of Si(OSiH₃)F₂–OSiH₃, attacked in water by HF₂⁻, with 4 further water molecules", "context": "The cluster is a free molecule that stands for one site of SiO₂, with no lattice to hold it. The etchant is met in buffered and dilute HF. Clusters and etchants are crossed systematically, so this needn't be a workable etch, and one step's rate isn't a film's etch rate.", "cluster_smiles": "F[Si:1](F)(O[SiH3])[O:2][SiH3]", "etchant_smiles": "[F-:3].F", "numbered_atoms": "1 is the centre, 2 leaves it, and 3 or an atom like it attacks. Protons on N, O, S and halogens are free to move, so the names are of the starting forms.", "total_charge": -1, "method": {"search": "A learned potential (OrbMol-v2), with a correction for the solvent that we fitted to DFT, searched at random for the complexes, intermediates and saddles, with protons passing directly or by way of the other molecules. It kept only paths on which the named etchant breaks the named bond, though a water may bind the centre too, and which leave the cluster's other bonds whole. So an attack by another of the molecules, on another bond or on a capping group may be faster. Most of that search ran on a quicker network that we taught to copy the potential, which then refined the lowest. All structures are closed shells, so no path by way of radicals, or of the solid's own electrons and holes, was searched.", "structures_and_vibrations": "B3LYP-D4 in PySCF, in a C-PCM continuum of water with SMD's radii (but at least 2 Å for metals), then converged the lowest candidates, followed each saddle downhill to both its ends by relaxations in short steps, and gave the vibrations, by differences of its forces. Its basis is def2-SVP on H to F, and def2-TZVP on heavier atoms without the main groups' f functions, with diffuse functions on N, chalcogens and halogens. Every structure, vibration and energy here is from DFT or beyond. ", "energies": "Final energies are single points by PySCF, in the def2-TZVPD basis with density fitting, in SMD's continuum of water at 25 °C, with SMD18's radii for Br and I and at least 2 Å for each metal. Elements past Kr have def2's scalar-relativistic core potentials, and there is no other relativity, no spin–orbit coupling and no counterpoise correction. The second continuum is C-PCM, with 1.2 times the van der Waals radii (1.32 Å for H, and at least 2.4 Å for metals) and no surface tensions. The values in a vacuum are on the same structures. There most ions with two or more negative charges don't bind their last electrons, which only the basis holds in. CCSD(T) is a composite estimate of its basis limit in a vacuum, with ωB97M-V's solvation energy added: Hartree–Fock in quadruple zeta, MP2's correlation extrapolated from triple and quadruple zeta (both by PySCF), and Psi4's DLPNO-CCSD(T) less its local MP2 in triple zeta, with its normal cut-offs, but for a tight one on pairs and looser ones on triples. The bases are jun-cc-pV(n+d)Z for H, B to F and Al to Cl, cc-pwCVnZ for the d block, and aug-cc-pwCVnZ less its highest diffuse shell for the heavier p block, with core potentials from Cu on. The d block's outer cores and the heavier p block's d shells are correlated, and other cores are frozen. On 14 small reactions of ours, the local approximation was 0.014 eV (0.6% of their mean size) from canonical CCSD(T) on average, and at most 0.04 eV (3%), and bound every complex a little too weakly.", "charges_and_bond_orders": "Charges, Wiberg's bond orders (both in intrinsic atomic orbitals) and frontier levels are ωB97M-V's in SMD. Atoms are numbered by their lines in that point's own structure, and angles are in degrees.", "free_energies": "A free energy adds to each method's energy the zero-point and thermal terms of a rigid rotor and harmonic oscillator, with Grimme's free-rotor entropy for soft modes, at 1 mol/L. Each state is the lowest arrangement that was found for it, with no symmetry number or entropy of conformers, so values are for one bond. Changes of conformer and of hydrogen bonds, the moves of protons away from an intermediate's centre or within the reactants' and products' complexes, and a metal's uptake of water are all taken to be fast.", "barriers_and_rates": "The barrier is the largest rise in free energy along the path, from the separate reactants, their complex, or any intermediate that is reached before that rise's top. B3LYP-D4, with estimated thermal terms, judges which minima off the path are so reached. But where such a minimum seemed deep enough to raise the barrier, and its way in lay within about 30 kJ/mol of that top, ωB97M-V at 25 °C settles it for all methods. Every method's barrier is along the path that is lowest by ωB97M-V, which needn't be its own lowest. Rates are Eyring's, with no tunnelling or recrossing. The continuum is that of pure water at 25 °C at every temperature, which is a rough stand-in for a hot or concentrated bath, and its own entropy is counted in the energy. Bringing molecules together costs a gas's entropy here, so a barrier from the separate reactants probably grows too fast with temperature, by roughly 15 kJ/mol in 100 K, and these rates give no reliable activation energy."}, "known_errors": "These calculations missed their check against measurements, in every method. On 31 measured rates of molecules in water, ωB97M-V's barriers are 13 kJ/mol (17%) off on average, which is over a hundredfold in rate. It orders 49 of 53 clearly different pairs of molecules' rates rightly, but its differences are about as far off as the measured ones are large. Against 19 etch rates of Si, Ge and their compounds, each taken as one site's barrier, it's 27 kJ/mol (30%) off, and orders only 16 of 21 clear pairs rightly, so it doesn't predict selectivities. Its 22 activation energies are 30 kJ/mol (51%) too low on average. No molecule tested an oxidation, fluoride's attack on Si, or any bond of Si or Ge but Si–O, and nothing tested HfO₂, ZrO₂, a low-k film or any III–V compound but AlN. For Si–O bonds, ωB97M-V's barriers are 13 kJ/mol (19%) too high on average for four methylsiloxanes with H₃O⁺ and OH⁻, but 30 (30%) too low against six etch rates of silica. In our own tests, three new searches in place of the one, with an earlier and less thorough way of following them up, moved 102 barriers by 4 kJ/mol (6%) on average, 13 of them by over 10, and by at most 26. Converging and vibrating the structures again in a triple-zeta basis on every atom moved 21 smaller cases' barriers by 1.2 kJ/mol (1.4%) on average, and by at most 4. The forces leave out the grid's response. Adding it, on a finer grid, moved 34 structures' free energies by 0.3 kJ/mol on average (0.4% of a typical barrier), and by at most 3.", "separate_reactants": {"about": "The zero of every level is the cluster alone at 1 mol/L, and the etchant together with its waters at 1 mol/L, each in the continuum. The etchant's waters are arranged as in a further search, for forms with fewer hydrogen bonds, whose softer vibrations lower the free energy. ", "cluster": {"centre": "Si2", "centre's_charge": 2.09, "centre's_neighbours": [{"atoms": "Si2–O6", "group": "O(Si), which leaves", "length_ang": 1.59, "bond_order": 0.78, "charge": -1.02, "hydrogen_bonds_accepted": 0}, {"atoms": "Si2–F1", "group": "F", "length_ang": 1.597, "bond_order": 0.64, "charge": -0.58, "hydrogen_bonds_accepted": 0, "angle_from_the_leaving_atom": 109}, {"atoms": "Si2–F3", "group": "F", "length_ang": 1.596, "bond_order": 0.64, "charge": -0.58, "hydrogen_bonds_accepted": 0, "angle_from_the_leaving_atom": 109}, {"atoms": "Si2–O4", "group": "O(Si)", "length_ang": 1.589, "bond_order": 0.78, "charge": -1.02, "hydrogen_bonds_accepted": 0, "angle_from_the_leaving_atom": 115}], "highest_filled_eV": -11.351, "lowest_empty_eV": 0.655, "imaginary_modes_counted_as_real_per_cm": ["36i"]}, "etchant_with_its_waters": {"molecules": "HF₂⁻ + 4 H₂O", "highest_filled_eV": -11.241, "imaginary_modes_counted_as_real_per_cm": ["29i", "7i"]}}, "mechanism": "associative: the centre takes a new group, and the bond breaks afterwards", "lowest_path_found": [{"point": "the reactants' complex", "molecules": "Si₃H₆O₂F₂ + F⁻ + HF + 4 H₂O", "free_energy_at_25_C_kJ_per_mol": {"ωB97M-V": 34.6, "PBE0-D3(BJ)": 39.0, "r²SCAN-D4": 25.6, "LC-ωPBE-D3(BJ)": 41.1, "ωB97M-V in C-PCM": 37.2}, "energy_without_thermal_terms_by_ωB97M-V_kJ_per_mol": -48.8, "centre": "Si2", "centre's_charge": 2.04, "centre's_neighbours": [{"atoms": "Si2–O6", "group": "O(Si), which leaves", "length_ang": 1.602, "bond_order": 0.77, "charge": -1.01, "hydrogen_bonds_accepted": 0}, {"atoms": "Si2–F1", "group": "F", "length_ang": 1.612, "bond_order": 0.61, "charge": -0.59, "hydrogen_bonds_accepted": 0, "angle_from_the_leaving_atom": 104}, {"atoms": "Si2–F3", "group": "F", "length_ang": 1.598, "bond_order": 0.64, "charge": -0.57, "hydrogen_bonds_accepted": 0, "angle_from_the_leaving_atom": 114}, {"atoms": "Si2–O4", "group": "O(Si)", "length_ang": 1.601, "bond_order": 0.76, "charge": -1.01, "hydrogen_bonds_accepted": 0, "angle_from_the_leaving_atom": 118}]}, {"point": "saddle 1", "what": "Between the two ends of its descents, Si2–F9 forms.", "unstable_mode_per_cm": "148i", "that_mode_mostly_changes": ["Si2–F9"], "free_energy_at_25_C_kJ_per_mol": {"ωB97M-V": 32.3, "PBE0-D3(BJ)": 38.2, "r²SCAN-D4": 24.8, "LC-ωPBE-D3(BJ)": 39.7, "ωB97M-V in C-PCM": 35.7}, "energy_without_thermal_terms_by_ωB97M-V_kJ_per_mol": -52.2, "note": "By ωB97M-V, with the thermal terms, it lies under a neighbouring minimum, and so is no barrier from that side.", "centre": "Si2", "centre's_charge": 2.03, "centre's_neighbours": [{"atoms": "Si2–O6", "group": "O(Si), which leaves", "length_ang": 1.609, "bond_order": 0.75, "charge": -1.01, "hydrogen_bonds_accepted": 0}, {"atoms": "Si2–F1", "group": "F", "length_ang": 1.603, "bond_order": 0.63, "charge": -0.57, "hydrogen_bonds_accepted": 0, "angle_from_the_leaving_atom": 115}, {"atoms": "Si2–F3", "group": "F", "length_ang": 1.626, "bond_order": 0.59, "charge": -0.6, "hydrogen_bonds_accepted": 0, "angle_from_the_leaving_atom": 101}, {"atoms": "Si2–O4", "group": "O(Si)", "length_ang": 1.61, "bond_order": 0.75, "charge": -1.01, "hydrogen_bonds_accepted": 0, "angle_from_the_leaving_atom": 120}, {"atoms": "Si2–F9", "group": "F", "length_ang": 2.34, "bond_order": 0.16, "charge": -0.63, "hydrogen_bonds_accepted": 3, "angle_from_the_leaving_atom": 82}]}, {"point": "intermediate 1", "what": "an adduct", "molecules": "Si₃H₆O₂F₃⁻ + HF + 4 H₂O", "free_energy_at_25_C_kJ_per_mol": {"ωB97M-V": 8.0, "PBE0-D3(BJ)": 10.8, "r²SCAN-D4": -0.4, "LC-ωPBE-D3(BJ)": 14.1, "ωB97M-V in C-PCM": 2.8}, "energy_without_thermal_terms_by_ωB97M-V_kJ_per_mol": -79.8, "centre": "Si2", "centre's_charge": 1.99, "centre's_neighbours": [{"atoms": "Si2–O6", "group": "O(Si), which leaves", "length_ang": 1.672, "bond_order": 0.66, "charge": -1.0, "hydrogen_bonds_accepted": 1}, {"atoms": "Si2–F1", "group": "F", "length_ang": 1.64, "bond_order": 0.6, "charge": -0.6, "hydrogen_bonds_accepted": 0, "angle_from_the_leaving_atom": 120}, {"atoms": "Si2–F3", "group": "F", "length_ang": 1.684, "bond_order": 0.52, "charge": -0.64, "hydrogen_bonds_accepted": 0, "angle_from_the_leaving_atom": 91}, {"atoms": "Si2–O4", "group": "O(Si)", "length_ang": 1.668, "bond_order": 0.67, "charge": -1.01, "hydrogen_bonds_accepted": 1, "angle_from_the_leaving_atom": 120}, {"atoms": "Si2–F8", "group": "F", "length_ang": 1.727, "bond_order": 0.48, "charge": -0.63, "hydrogen_bonds_accepted": 0, "angle_from_the_leaving_atom": 90}]}, {"point": "saddle 2", "what": "Between the two ends of its descents, Si2–F8 forms and H26 moves from F8 to O12.", "unstable_mode_per_cm": "59i", "that_mode_mostly_changes": ["Si2–F8", "O12–H26"], "free_energy_at_25_C_kJ_per_mol": {"ωB97M-V": 31.9, "PBE0-D3(BJ)": 38.8, "r²SCAN-D4": 21.2, "LC-ωPBE-D3(BJ)": 40.1, "ωB97M-V in C-PCM": 34.9}, "energy_without_thermal_terms_by_ωB97M-V_kJ_per_mol": -55.1, "centre": "Si2", "centre's_charge": 1.97, "centre's_neighbours": [{"atoms": "Si2–O6", "group": "O(Si), which leaves", "length_ang": 1.721, "bond_order": 0.59, "charge": -1.0, "hydrogen_bonds_accepted": 1}, {"atoms": "Si2–F1", "group": "F", "length_ang": 1.675, "bond_order": 0.54, "charge": -0.63, "hydrogen_bonds_accepted": 0, "angle_from_the_leaving_atom": 88}, {"atoms": "Si2–F3", "group": "F", "length_ang": 1.672, "bond_order": 0.56, "charge": -0.62, "hydrogen_bonds_accepted": 0, "angle_from_the_leaving_atom": 159}, {"atoms": "Si2–O4", "group": "O(Si)", "length_ang": 1.667, "bond_order": 0.65, "charge": -1.03, "hydrogen_bonds_accepted": 0, "angle_from_the_leaving_atom": 102}, {"atoms": "Si2–F8", "group": "FH", "length_ang": 2.609, "bond_order": 0.1, "charge": -0.57, "hydrogen_bonds_accepted": 1, "angle_from_the_leaving_atom": 82}, {"atoms": "Si2–F9", "group": "F", "length_ang": 1.688, "bond_order": 0.52, "charge": -0.62, "hydrogen_bonds_accepted": 0, "angle_from_the_leaving_atom": 89}], "other_changing_bonds": [{"atoms": "F8–H26", "length_ang": 1.12, "bond_order": 0.43}, {"atoms": "O12–H26", "length_ang": 1.234, "bond_order": 0.4}]}, {"point": "intermediate 2", "what": "an adduct", "molecules": "Si₃H₆O₂F₄²⁻ + H₃O⁺ + 3 H₂O", "free_energy_at_25_C_kJ_per_mol": {"ωB97M-V": 3.3, "PBE0-D3(BJ)": 12.9, "r²SCAN-D4": -9.4, "LC-ωPBE-D3(BJ)": 11.5, "ωB97M-V in C-PCM": 5.4}, "energy_without_thermal_terms_by_ωB97M-V_kJ_per_mol": -94.3, "centre": "Si2", "centre's_charge": 1.94, "centre's_neighbours": [{"atoms": "Si2–O6", "group": "O(Si), which leaves", "length_ang": 1.805, "bond_order": 0.48, "charge": -0.97, "hydrogen_bonds_accepted": 1}, {"atoms": "Si2–F1", "group": "F", "length_ang": 1.718, "bond_order": 0.48, "charge": -0.63, "hydrogen_bonds_accepted": 0, "angle_from_the_leaving_atom": 89}, {"atoms": "Si2–F3", "group": "F", "length_ang": 1.694, "bond_order": 0.5, "charge": -0.65, "hydrogen_bonds_accepted": 0, "angle_from_the_leaving_atom": 90}, {"atoms": "Si2–O4", "group": "O(Si)", "length_ang": 1.763, "bond_order": 0.53, "charge": -1.01, "hydrogen_bonds_accepted": 1, "angle_from_the_leaving_atom": 91}, {"atoms": "Si2–F8", "group": "F", "length_ang": 1.704, "bond_order": 0.51, "charge": -0.65, "hydrogen_bonds_accepted": 0, "angle_from_the_leaving_atom": 177}, {"atoms": "Si2–F9", "group": "F", "length_ang": 1.741, "bond_order": 0.47, "charge": -0.61, "hydrogen_bonds_accepted": 1, "angle_from_the_leaving_atom": 89}]}, {"point": "saddle 3", "what": "Between the two ends of its descents, H20 moves from O13 to O6.", "unstable_mode_per_cm": "486i", "that_mode_mostly_changes": ["O13–H20", "O6–H20"], "free_energy_at_25_C_kJ_per_mol": {"ωB97M-V": -2.4, "PBE0-D3(BJ)": 7.5, "r²SCAN-D4": -14.3, "LC-ωPBE-D3(BJ)": 5.8, "ωB97M-V in C-PCM": -2.8}, "energy_without_thermal_terms_by_ωB97M-V_kJ_per_mol": -93.9, "note": "By ωB97M-V, with the thermal terms, it lies under a neighbouring minimum, and so is no barrier from that side.", "centre": "Si2", "centre's_charge": 1.95, "centre's_neighbours": [{"atoms": "Si2–O6", "group": "OH(Si), which leaves", "length_ang": 1.857, "bond_order": 0.42, "charge": -0.9, "hydrogen_bonds_accepted": 0}, {"atoms": "Si2–F1", "group": "F", "length_ang": 1.711, "bond_order": 0.48, "charge": -0.62, "hydrogen_bonds_accepted": 0, "angle_from_the_leaving_atom": 87}, {"atoms": "Si2–F3", "group": "F", "length_ang": 1.686, "bond_order": 0.51, "charge": -0.64, "hydrogen_bonds_accepted": 0, "angle_from_the_leaving_atom": 89}, {"atoms": "Si2–O4", "group": "O(Si)", "length_ang": 1.749, "bond_order": 0.55, "charge": -1.01, "hydrogen_bonds_accepted": 1, "angle_from_the_leaving_atom": 90}, {"atoms": "Si2–F8", "group": "F", "length_ang": 1.691, "bond_order": 0.52, "charge": -0.64, "hydrogen_bonds_accepted": 0, "angle_from_the_leaving_atom": 177}, {"atoms": "Si2–F9", "group": "F", "length_ang": 1.731, "bond_order": 0.48, "charge": -0.61, "hydrogen_bonds_accepted": 1, "angle_from_the_leaving_atom": 87}], "other_changing_bonds": [{"atoms": "O6–H20", "length_ang": 1.182, "bond_order": 0.43}, {"atoms": "O13–H20", "length_ang": 1.233, "bond_order": 0.4}]}, {"point": "intermediate 3", "what": "an adduct", "molecules": "Si₃H₇O₂F₄⁻ + 4 H₂O", "free_energy_at_25_C_kJ_per_mol": {"ωB97M-V": -3.2, "PBE0-D3(BJ)": 9.5, "r²SCAN-D4": -10.3, "LC-ωPBE-D3(BJ)": 6.9, "ωB97M-V in C-PCM": -4.5}, "energy_without_thermal_terms_by_ωB97M-V_kJ_per_mol": -98.3, "centre": "Si2", "centre's_charge": 1.96, "centre's_neighbours": [{"atoms": "Si2–O6", "group": "OH(Si), which leaves", "length_ang": 1.905, "bond_order": 0.38, "charge": -0.85, "hydrogen_bonds_accepted": 0}, {"atoms": "Si2–F1", "group": "F", "length_ang": 1.705, "bond_order": 0.49, "charge": -0.62, "hydrogen_bonds_accepted": 0, "angle_from_the_leaving_atom": 86}, {"atoms": "Si2–F3", "group": "F", "length_ang": 1.681, "bond_order": 0.52, "charge": -0.64, "hydrogen_bonds_accepted": 0, "angle_from_the_leaving_atom": 88}, {"atoms": "Si2–O4", "group": "O(Si)", "length_ang": 1.74, "bond_order": 0.56, "charge": -1.01, "hydrogen_bonds_accepted": 1, "angle_from_the_leaving_atom": 89}, {"atoms": "Si2–F8", "group": "F", "length_ang": 1.682, "bond_order": 0.53, "charge": -0.64, "hydrogen_bonds_accepted": 0, "angle_from_the_leaving_atom": 176}, {"atoms": "Si2–F9", "group": "F", "length_ang": 1.724, "bond_order": 0.49, "charge": -0.61, "hydrogen_bonds_accepted": 1, "angle_from_the_leaving_atom": 86}]}, {"point": "saddle 4", "what": "Between the two ends of its descents, Si2–O6 breaks.", "unstable_mode_per_cm": "67i", "that_mode_mostly_changes": ["Si2–O6"], "free_energy_at_25_C_kJ_per_mol": {"ωB97M-V": 14.1, "PBE0-D3(BJ)": 28.7, "r²SCAN-D4": 10.6, "LC-ωPBE-D3(BJ)": 29.5, "ωB97M-V in C-PCM": 14.0}, "energy_without_thermal_terms_by_ωB97M-V_kJ_per_mol": -78.7, "centre": "Si2", "centre's_charge": 2.0, "centre's_neighbours": [{"atoms": "Si2–O6", "group": "OH(Si), which leaves", "length_ang": 2.58, "bond_order": 0.11, "charge": -0.87, "hydrogen_bonds_accepted": 1}, {"atoms": "Si2–F1", "group": "F", "length_ang": 1.692, "bond_order": 0.51, "charge": -0.6, "hydrogen_bonds_accepted": 1, "angle_from_the_leaving_atom": 81}, {"atoms": "Si2–F3", "group": "F", "length_ang": 1.697, "bond_order": 0.51, "charge": -0.61, "hydrogen_bonds_accepted": 1, "angle_from_the_leaving_atom": 87}, {"atoms": "Si2–O4", "group": "O(Si)", "length_ang": 1.68, "bond_order": 0.64, "charge": -1.02, "hydrogen_bonds_accepted": 0, "angle_from_the_leaving_atom": 79}, {"atoms": "Si2–F8", "group": "F", "length_ang": 1.64, "bond_order": 0.58, "charge": -0.61, "hydrogen_bonds_accepted": 0, "angle_from_the_leaving_atom": 176}, {"atoms": "Si2–F9", "group": "F", "length_ang": 1.658, "bond_order": 0.57, "charge": -0.61, "hydrogen_bonds_accepted": 0, "angle_from_the_leaving_atom": 77}]}, {"point": "the products' complex", "molecules": "Si₂H₃OF₄⁻ + SiH₄O + 4 H₂O", "free_energy_at_25_C_kJ_per_mol": {"ωB97M-V": -0.3, "PBE0-D3(BJ)": 6.5, "r²SCAN-D4": -5.3, "LC-ωPBE-D3(BJ)": 10.4, "ωB97M-V in C-PCM": -0.8}, "energy_without_thermal_terms_by_ωB97M-V_kJ_per_mol": -91.3, "centre": "Si2", "centre's_charge": 2.04, "centre's_neighbours": [{"atoms": "Si2–O6", "group": "OH(Si), which leaves", "length_ang": 3.929, "bond_order": 0, "charge": -0.91, "hydrogen_bonds_accepted": 1}, {"atoms": "Si2–F1", "group": "F", "length_ang": 1.693, "bond_order": 0.52, "charge": -0.63, "hydrogen_bonds_accepted": 0}, {"atoms": "Si2–F3", "group": "F", "length_ang": 1.632, "bond_order": 0.61, "charge": -0.6, "hydrogen_bonds_accepted": 0}, {"atoms": "Si2–O4", "group": "O(Si)", "length_ang": 1.659, "bond_order": 0.67, "charge": -1.01, "hydrogen_bonds_accepted": 1}, {"atoms": "Si2–F8", "group": "F", "length_ang": 1.634, "bond_order": 0.6, "charge": -0.59, "hydrogen_bonds_accepted": 0}, {"atoms": "Si2–F9", "group": "F", "length_ang": 1.703, "bond_order": 0.5, "charge": -0.62, "hydrogen_bonds_accepted": 1}]}], "barrier": {"at_25_C_kJ_per_mol": {"ωB97M-V": 34.6, "PBE0-D3(BJ)": 39.0, "r²SCAN-D4": 25.6, "LC-ωPBE-D3(BJ)": 41.1, "ωB97M-V in C-PCM": 37.2}, "range_over_the_methods_kJ_per_mol": 15.5, "that_range_as_percent_of_ωB97M-V's_barrier": 45, "by_ωB97M-V_it_runs": "from the separate reactants to the reactants' complex", "its_parts_by_ωB97M-V_kJ_per_mol": {"energy_in_a_vacuum": -72.8, "the_continuum": 24.0, "zero_point_energy": 15.1, "thermal_enthalpy": -5.6, "minus_T_times_entropy": 73.8}, "the_same_rise_by_the_structures'_B3LYP-D4_kJ_per_mol": 40.4}, "rates": [{"celsius": 25, "barrier_by_ωB97M-V_kJ_per_mol": 34.6, "log10_of_the_rate_per_second_with_1_mol_per_L_of_etchant": {"ωB97M-V": 6.7, "PBE0-D3(BJ)": 6.0, "r²SCAN-D4": 8.3, "LC-ωPBE-D3(BJ)": 5.6, "ωB97M-V in C-PCM": 6.3}}, {"celsius": 80, "barrier_by_ωB97M-V_kJ_per_mol": 47.4, "log10_of_the_rate_per_second_with_1_mol_per_L_of_etchant": {"ωB97M-V": 5.9, "PBE0-D3(BJ)": 5.0, "r²SCAN-D4": 7.2, "LC-ωPBE-D3(BJ)": 4.8, "ωB97M-V in C-PCM": 5.5}}], "another_path": {"mechanism": "associative: the centre takes a new group, and the bond breaks afterwards", "points": ["the reactants' complex", "saddle 1", "intermediate 1", {"point": "saddle 5", "what": "Between the two ends of its descents, Si2–F8 forms, H20 moves from O10 to O6, H21 moves from O12 to O10 and H26 moves from F8 to O12.", "unstable_mode_per_cm": "131i", "that_mode_mostly_changes": ["Si2–F8", "O12–H26", "F8–H26"], "free_energy_at_25_C_kJ_per_mol": {"ωB97M-V": 36.1, "PBE0-D3(BJ)": 48.1, "r²SCAN-D4": 26.9, "LC-ωPBE-D3(BJ)": 46.4, "ωB97M-V in C-PCM": 44.0}, "energy_without_thermal_terms_by_ωB97M-V_kJ_per_mol": -50.2, "centre": "Si2", "centre's_charge": 1.95, "centre's_neighbours": [{"atoms": "Si2–O6", "group": "O(Si), which leaves", "length_ang": 1.726, "bond_order": 0.58, "charge": -1.0, "hydrogen_bonds_accepted": 1}, {"atoms": "Si2–F1", "group": "F", "length_ang": 1.673, "bond_order": 0.54, "charge": -0.63, "hydrogen_bonds_accepted": 0, "angle_from_the_leaving_atom": 89}, {"atoms": "Si2–F3", "group": "F", "length_ang": 1.691, "bond_order": 0.53, "charge": -0.6, "hydrogen_bonds_accepted": 1, "angle_from_the_leaving_atom": 163}, {"atoms": "Si2–O4", "group": "O(Si)", "length_ang": 1.676, "bond_order": 0.64, "charge": -1.03, "hydrogen_bonds_accepted": 0, "angle_from_the_leaving_atom": 100}, {"atoms": "Si2–F8", "group": "F", "length_ang": 2.342, "bond_order": 0.16, "charge": -0.54, "hydrogen_bonds_accepted": 2, "angle_from_the_leaving_atom": 83}, {"atoms": "Si2–F9", "group": "F", "length_ang": 1.685, "bond_order": 0.52, "charge": -0.62, "hydrogen_bonds_accepted": 0, "angle_from_the_leaving_atom": 90}], "other_changing_bonds": [{"atoms": "F8–H26", "length_ang": 1.141, "bond_order": 0.4}, {"atoms": "O12–H26", "length_ang": 1.208, "bond_order": 0.42}]}, "intermediate 3", "saddle 4", "the products' complex"], "barrier_at_25_C_kJ_per_mol": {"ωB97M-V": 36.1, "PBE0-D3(BJ)": 48.1, "r²SCAN-D4": 27.2, "LC-ωPBE-D3(BJ)": 46.4, "ωB97M-V in C-PCM": 44.0}}, "other_minima": [{"point": "intermediate 4", "what": "an adduct", "molecules": "Si₃H₉O₃F₃ + F⁻ + 3 H₂O", "free_energy_at_25_C_kJ_per_mol": {"ωB97M-V": 19.3, "PBE0-D3(BJ)": 28.0, "r²SCAN-D4": 10.3, "LC-ωPBE-D3(BJ)": 23.7, "ωB97M-V in C-PCM": 17.1}, "energy_without_thermal_terms_by_ωB97M-V_kJ_per_mol": -77.8, "centre": "Si2", "centre's_charge": 1.95, "centre's_neighbours": [{"atoms": "Si2–O6", "group": "OH(Si), which leaves", "length_ang": 1.872, "bond_order": 0.41, "charge": -0.86, "hydrogen_bonds_accepted": 0}, {"atoms": "Si2–F1", "group": "F", "length_ang": 1.686, "bond_order": 0.52, "charge": -0.64, "hydrogen_bonds_accepted": 0, "angle_from_the_leaving_atom": 90}, {"atoms": "Si2–F3", "group": "F", "length_ang": 1.683, "bond_order": 0.53, "charge": -0.64, "hydrogen_bonds_accepted": 0, "angle_from_the_leaving_atom": 87}, {"atoms": "Si2–O4", "group": "O(Si)", "length_ang": 1.712, "bond_order": 0.57, "charge": -1.03, "hydrogen_bonds_accepted": 0, "angle_from_the_leaving_atom": 86}, {"atoms": "Si2–F8", "group": "F", "length_ang": 1.687, "bond_order": 0.52, "charge": -0.63, "hydrogen_bonds_accepted": 0, "angle_from_the_leaving_atom": 178}, {"atoms": "Si2–O13", "group": "OH₂", "length_ang": 1.871, "bond_order": 0.42, "charge": -0.71, "hydrogen_bonds_accepted": 0, "angle_from_the_leaving_atom": 88}]}, {"point": "intermediate 5", "what": "an adduct", "molecules": "Si₃H₈O₃F₃⁻ + HF + 3 H₂O", "free_energy_at_25_C_kJ_per_mol": {"ωB97M-V": 20.8, "PBE0-D3(BJ)": 29.0, "r²SCAN-D4": 12.3, "LC-ωPBE-D3(BJ)": 26.3, "ωB97M-V in C-PCM": 21.3}, "energy_without_thermal_terms_by_ωB97M-V_kJ_per_mol": -74.7, "centre": "Si2", "centre's_charge": 1.93, "centre's_neighbours": [{"atoms": "Si2–O6", "group": "O(Si), which leaves", "length_ang": 1.754, "bond_order": 0.53, "charge": -1.0, "hydrogen_bonds_accepted": 1}, {"atoms": "Si2–F1", "group": "F", "length_ang": 1.704, "bond_order": 0.5, "charge": -0.64, "hydrogen_bonds_accepted": 0, "angle_from_the_leaving_atom": 90}, {"atoms": "Si2–F3", "group": "F", "length_ang": 1.694, "bond_order": 0.52, "charge": -0.64, "hydrogen_bonds_accepted": 0, "angle_from_the_leaving_atom": 170}, {"atoms": "Si2–O4", "group": "O(Si)", "length_ang": 1.707, "bond_order": 0.61, "charge": -1.03, "hydrogen_bonds_accepted": 0, "angle_from_the_leaving_atom": 96}, {"atoms": "Si2–F8", "group": "F", "length_ang": 1.717, "bond_order": 0.48, "charge": -0.62, "hydrogen_bonds_accepted": 1, "angle_from_the_leaving_atom": 90}, {"atoms": "Si2–O13", "group": "OH₂", "length_ang": 1.97, "bond_order": 0.36, "charge": -0.69, "hydrogen_bonds_accepted": 0, "angle_from_the_leaving_atom": 86}]}], "ways_into_side_wells": [{"from": "intermediate 1", "to": "intermediate 5", "point": "saddle 6", "what": "Between the two ends of its descents, Si2–O13 forms.", "unstable_mode_per_cm": "72i", "that_mode_mostly_changes": ["Si2–O13"], "free_energy_at_25_C_kJ_per_mol": {"ωB97M-V": 32.9, "PBE0-D3(BJ)": 41.7, "r²SCAN-D4": 27.3, "LC-ωPBE-D3(BJ)": 41.3, "ωB97M-V in C-PCM": 31.4}, "energy_without_thermal_terms_by_ωB97M-V_kJ_per_mol": -52.9, "centre": "Si2", "centre's_charge": 1.97, "centre's_neighbours": [{"atoms": "Si2–O6", "group": "O(Si), which leaves", "length_ang": 1.7, "bond_order": 0.62, "charge": -1.0, "hydrogen_bonds_accepted": 1}, {"atoms": "Si2–F1", "group": "F", "length_ang": 1.704, "bond_order": 0.51, "charge": -0.62, "hydrogen_bonds_accepted": 0, "angle_from_the_leaving_atom": 89}, {"atoms": "Si2–F3", "group": "F", "length_ang": 1.658, "bond_order": 0.58, "charge": -0.61, "hydrogen_bonds_accepted": 0, "angle_from_the_leaving_atom": 147}, {"atoms": "Si2–O4", "group": "O(Si)", "length_ang": 1.658, "bond_order": 0.66, "charge": -1.03, "hydrogen_bonds_accepted": 0, "angle_from_the_leaving_atom": 107}, {"atoms": "Si2–F8", "group": "F", "length_ang": 1.697, "bond_order": 0.51, "charge": -0.61, "hydrogen_bonds_accepted": 1, "angle_from_the_leaving_atom": 89}, {"atoms": "Si2–O13", "group": "OH₂", "length_ang": 2.834, "bond_order": 0.08, "charge": -0.8, "hydrogen_bonds_accepted": 0, "angle_from_the_leaving_atom": 76}]}, {"from": "intermediate 5", "to": "intermediate 4", "point": "saddle 7", "what": "Between the two ends of its descents, H21 moves from O12 to O6.", "unstable_mode_per_cm": "573i", "that_mode_mostly_changes": ["O6–H21", "O12–H21"], "free_energy_at_25_C_kJ_per_mol": {"ωB97M-V": 30.2, "PBE0-D3(BJ)": 35.4, "r²SCAN-D4": 14.9, "LC-ωPBE-D3(BJ)": 33.3, "ωB97M-V in C-PCM": 31.0}, "energy_without_thermal_terms_by_ωB97M-V_kJ_per_mol": -62.0, "centre": "Si2", "centre's_charge": 1.93, "centre's_neighbours": [{"atoms": "Si2–O6", "group": "O(Si), which leaves", "length_ang": 1.836, "bond_order": 0.45, "charge": -0.91, "hydrogen_bonds_accepted": 1}, {"atoms": "Si2–F1", "group": "F", "length_ang": 1.703, "bond_order": 0.5, "charge": -0.63, "hydrogen_bonds_accepted": 0, "angle_from_the_leaving_atom": 87}, {"atoms": "Si2–F3", "group": "F", "length_ang": 1.687, "bond_order": 0.52, "charge": -0.64, "hydrogen_bonds_accepted": 0, "angle_from_the_leaving_atom": 91}, {"atoms": "Si2–O4", "group": "O(Si)", "length_ang": 1.708, "bond_order": 0.59, "charge": -1.04, "hydrogen_bonds_accepted": 0, "angle_from_the_leaving_atom": 89}, {"atoms": "Si2–F8", "group": "F", "length_ang": 1.696, "bond_order": 0.52, "charge": -0.63, "hydrogen_bonds_accepted": 0, "angle_from_the_leaving_atom": 176}, {"atoms": "Si2–O13", "group": "OH₂", "length_ang": 1.888, "bond_order": 0.41, "charge": -0.71, "hydrogen_bonds_accepted": 0, "angle_from_the_leaving_atom": 89}], "other_changing_bonds": [{"atoms": "O6–H21", "length_ang": 1.215, "bond_order": 0.4}, {"atoms": "O12–H21", "length_ang": 1.201, "bond_order": 0.42}]}], "net_reaction": {"about": "That bond's reaction with the neutral reagent, between separate molecules in the continuum with no explicit water, each at 1 mol/L but for water, which is pure. Against eight measured equilibria, ωB97M-V's net reactions are 28 kJ/mol (109%) too favourable for the four in which HF replaces a borate's OH, and 6 (47%) off on average for the rest. Against the NBS tables (Wagman et al., J. Phys. Chem. Ref. Data 11, Suppl. 2, 1982), ωB97M-V in SMD hydrates a lone HF 14 kJ/mol (43%) too weakly, and a water 4 kJ/mol (16%) too strongly, which by itself makes the side with HF too high.", "smiles": "F + F[Si](F)(O[SiH3])O[SiH3] >> F[Si](F)(F)O[SiH3] + O[SiH3]", "free_energy_at_25_C_kJ_per_mol": {"ωB97M-V": -13.7, "PBE0-D3(BJ)": -11.6, "r²SCAN-D4": -17.3, "LC-ωPBE-D3(BJ)": -9.1, "CCSD(T)": -13.4, "ωB97M-V in C-PCM": -10.6}, "energy_without_thermal_terms_by_ωB97M-V_kJ_per_mol": -11.5}, "other_saddles_or_held_points": {"about": "These are the structures' own B3LYP-D4 energies, with no thermal terms, above the reactants' complex. None is on the paths above.", "list": [{"between": ["intermediate 5", "an adduct"], "is_a_saddle": true, "energy_kJ_per_mol": 8.6, "changing_bonds_ang": ["O–H 1.17", "F–H 1.25", "O–H 1.25", "O–H 1.11"]}, {"between": ["the products' complex", "intermediate 4"], "is_a_saddle": true, "energy_kJ_per_mol": 16.4, "changing_bonds_ang": ["Si–O 2.65", "F–H 1.08", "O–H 1.27"]}, {"between": ["the products' complex", "an adduct"], "is_a_saddle": true, "energy_kJ_per_mol": 16.8, "changing_bonds_ang": ["Si–O 2.59"]}, {"between": ["an adduct", "an adduct"], "is_a_saddle": true, "energy_kJ_per_mol": 19.1, "changing_bonds_ang": ["O–H 1.28", "O–H 1.15"]}]}, "starts_in_the_search": 8849, "doubts": ["Some of these results are doubtful; see the notes after them."], "series": ["Si–OSiH₃, with F or OSiH₃ on the centre, in which what changes is the number of OSiH₃ groups on the centre", "Si(OSiH₃)–OSiH₃, with OH or F on the centre, in which what changes is the number of F groups on the centre", "Si(OSiH₃)F₂–OSiH₃ with each etchant"], "structures_ang": {"the separate cluster": ["F 0.261 2.665 0.626", "Si -0.542 1.388 0.104", "F -1.991 1.951 -0.260", "O 0.155 0.840 -1.214", "Si 0.895 -0.224 -2.245", "O -0.681 0.331 1.283", "Si -0.407 -1.057 2.145", "H 0.279 -0.064 -3.579", "H 0.693 -1.600 -1.737", "H 2.336 0.105 -2.293", "H 0.588 -1.880 1.422", "H 0.105 -0.674 3.479", "H -1.691 -1.781 2.269"], "the reactants' complex": ["F -0.918 2.788 3.089", "Si -0.704 1.700 1.919", "F -0.222 2.644 0.723", "O 0.454 0.746 2.477", "Si 1.194 -0.735 2.370", "O -2.162 1.073 1.704", "Si -3.017 -0.178 1.025", "F -0.352 0.073 -0.075", "F 1.235 2.228 -2.958", "O 2.515 -1.699 -1.901", "O -1.384 1.360 -2.217", "O -0.002 -2.323 -1.023", "O 1.882 0.838 -1.134", "H 0.193 -1.806 2.192", "H 2.183 -0.745 1.274", "H 1.895 -0.926 3.662", "H -4.338 -0.152 1.699", "H -2.365 -1.476 1.296", "H -3.216 0.037 -0.421", "H 2.548 -1.832 -2.860", "H 1.623 -2.030 -1.623", "H 2.227 -0.031 -1.470", "H -1.063 0.881 -1.418", "H -0.572 1.744 -2.596", "H -0.190 -1.432 -0.619", "H -0.018 -2.945 -0.281", "H 1.029 0.587 -0.672", "H 1.547 1.611 -2.162"], "saddle 1": ["F -1.480 -1.783 1.504", "Si -0.901 -2.370 0.129", "F -1.679 -3.798 0.154", "O 0.632 -2.861 0.156", "Si 2.185 -2.341 -0.102", "O -1.505 -1.716 -1.211", "Si -1.302 -0.522 -2.340", "F -1.080 1.899 3.335", "F 0.158 -0.287 0.254", "O 1.601 1.631 -0.838", "O -0.397 3.476 -0.508", "O -1.551 1.549 1.020", "O 1.075 0.106 2.805", "H 2.682 -1.555 1.045", "H 2.278 -1.562 -1.355", "H 2.999 -3.573 -0.233", "H -1.766 0.779 -1.818", "H 0.112 -0.439 -2.765", "H -2.142 -0.912 -3.497", "H 1.107 0.859 -0.462", "H 0.357 2.874 -0.733", "H 1.794 1.382 -1.754", "H -0.867 3.618 -1.344", "H -1.235 2.324 0.485", "H -0.957 0.805 0.730", "H -1.301 1.769 2.319", "H 0.399 0.722 3.142", "H 0.786 -0.075 1.884"], "intermediate 1": ["F 2.952 0.642 1.211", "Si 1.769 -0.124 0.371", "F 0.653 0.989 0.962", "O 0.925 -1.383 1.068", "Si 1.239 -3.009 1.167", "O 1.437 0.340 -1.200", "Si 2.099 -0.144 -2.646", "F 2.972 -1.224 -0.199", "F -2.456 -0.404 -1.399", "O -1.758 3.187 0.336", "O -2.524 1.472 2.308", "O -1.034 1.497 -1.607", "O -1.875 -0.954 1.244", "H 2.513 -3.266 1.878", "H 1.272 -3.635 -0.175", "H 0.122 -3.592 1.946", "H 1.883 -1.589 -2.881", "H 1.386 0.630 -3.690", "H 3.544 0.173 -2.707", "H -0.125 1.184 -1.384", "H -2.532 3.722 0.104", "H -2.058 2.601 1.081", "H -2.270 0.575 1.965", "H -1.997 1.593 3.112", "H -1.832 0.440 -1.501", "H -1.290 2.151 -0.897", "H -2.118 -0.836 0.302", "H -0.898 -1.034 1.233"], "saddle 2": ["F 0.754 0.362 -2.328", "Si -0.060 -0.943 -1.664", "F -1.099 -0.886 -2.972", "O 0.913 -2.209 -2.142", "Si 2.450 -2.681 -1.837", "O 0.627 -0.521 -0.143", "Si 0.363 -1.141 1.360", "F -1.662 1.024 -1.052", "F -1.271 -1.784 -0.841", "O 1.973 1.843 -0.007", "O -3.338 0.560 1.017", "O -0.532 2.767 0.055", "O -1.769 2.374 2.393", "H 2.763 -3.822 -2.731", "H 3.415 -1.582 -2.099", "H 2.614 -3.120 -0.428", "H -0.958 -0.763 1.911", "H 0.488 -2.619 1.382", "H 1.415 -0.567 2.237", "H 2.424 1.831 0.851", "H 0.436 2.521 0.096", "H 1.603 0.931 -0.120", "H -2.777 0.620 0.210", "H -3.184 -0.335 1.358", "H -2.372 1.683 2.018", "H -1.105 1.857 -0.552", "H -0.891 2.696 0.987", "H -1.220 1.904 3.040"], "intermediate 2": ["F -0.308 -1.134 -2.429", "Si 0.717 -0.511 -1.199", "F 1.709 0.056 0.051", "O 0.321 1.149 -1.644", "Si -0.566 1.708 -2.897", "O -0.676 -0.570 -0.054", "Si -2.073 -1.424 -0.208", "F 2.035 -0.542 -2.279", "F 1.110 -2.142 -0.735", "O 1.102 -0.341 3.390", "O 1.281 -2.613 1.916", "O 0.675 2.833 0.438", "O -0.467 1.010 1.868", "H -1.996 1.311 -2.819", "H -0.035 1.277 -4.217", "H -0.509 3.194 -2.845", "H -2.977 -0.867 -1.245", "H -2.771 -1.329 1.102", "H -1.833 -2.857 -0.504", "H -0.582 0.331 1.066", "H 1.199 -1.179 2.862", "H 0.190 0.554 2.509", "H 1.189 -2.431 0.952", "H 0.551 -3.215 2.128", "H 0.591 2.272 -0.382", "H 0.136 3.621 0.272", "H -0.011 1.814 1.439", "H 1.997 0.024 3.463"], "saddle 3": ["F -0.407 -1.036 -2.404", "Si 0.700 -0.417 -1.254", "F 1.714 0.128 -0.023", "O 0.230 1.229 -1.612", "Si -0.718 1.827 -2.802", "O -0.673 -0.543 -0.009", "Si -2.075 -1.428 -0.171", "F 1.945 -0.402 -2.399", "F 1.116 -2.045 -0.837", "O 1.167 -0.521 3.384", "O 1.070 -2.720 1.780", "O 0.650 2.884 0.514", "O -0.498 0.919 1.905", "H -2.137 1.409 -2.670", "H -0.242 1.443 -4.157", "H -0.669 3.309 -2.699", "H -3.000 -0.825 -1.156", "H -2.716 -1.398 1.167", "H -1.781 -2.829 -0.541", "H -0.587 0.169 0.931", "H 1.208 -1.329 2.809", "H 2.071 -0.171 3.398", "H 1.775 -3.373 1.909", "H 1.111 -2.482 0.826", "H 0.094 3.665 0.369", "H 0.548 2.333 -0.305", "H -0.058 1.735 1.533", "H 0.160 0.469 2.514"], "intermediate 3": ["F -0.387 -1.037 -2.399", "Si 0.735 -0.409 -1.278", "F 1.718 0.140 -0.030", "O 0.241 1.224 -1.620", "Si -0.733 1.825 -2.790", "O -0.679 -0.547 -0.009", "Si -2.084 -1.454 -0.171", "F 1.974 -0.391 -2.416", "F 1.137 -2.028 -0.843", "O 1.195 -0.536 3.410", "O 1.036 -2.724 1.775", "O 0.684 2.922 0.491", "O -0.534 0.968 1.960", "H -2.148 1.401 -2.628", "H -0.282 1.443 -4.153", "H -0.684 3.307 -2.681", "H -2.996 -0.850 -1.164", "H -2.718 -1.422 1.168", "H -1.747 -2.841 -0.543", "H -0.615 0.102 0.832", "H 1.210 -1.336 2.825", "H 2.102 -0.195 3.395", "H 1.710 -3.406 1.912", "H 1.105 -2.482 0.824", "H 0.138 3.703 0.317", "H 0.575 2.346 -0.308", "H -0.081 1.761 1.577", "H 0.130 0.516 2.545"], "saddle 4": ["F 0.108 -1.396 1.867", "Si 1.291 -0.471 1.089", "F 2.221 0.541 0.094", "O 0.909 0.833 2.077", "Si 1.575 2.323 2.267", "O -0.793 0.479 -0.100", "Si -1.854 1.352 0.836", "F 2.568 -1.176 1.838", "F 1.118 -1.473 -0.221", "O 0.123 -1.134 -3.448", "O -1.842 -1.456 -1.524", "O 0.781 1.283 -2.251", "O -1.349 -3.306 0.481", "H 0.876 2.970 3.404", "H 3.022 2.225 2.589", "H 1.412 3.178 1.066", "H -3.117 1.534 0.074", "H -1.256 2.677 1.106", "H -2.170 0.667 2.110", "H -1.203 -0.274 -0.638", "H -0.206 -0.969 -4.344", "H 0.405 -0.249 -3.109", "H -1.658 -2.228 -0.940", "H -1.176 -1.484 -2.252", "H 0.138 1.157 -1.518", "H 1.629 1.141 -1.796", "H -0.775 -4.056 0.262", "H -0.777 -2.690 0.982"], "the products' complex": ["F -3.136 -0.154 -1.202", "Si -2.422 0.582 0.146", "F -3.699 1.590 0.268", "O -1.086 1.030 -0.729", "Si -0.597 0.706 -2.285", "O 0.620 -1.887 0.437", "Si -0.380 -3.157 0.103", "F -2.479 -0.846 0.940", "F -1.759 1.291 1.545", "O 0.445 -0.155 2.423", "O 0.542 3.076 0.360", "O 2.708 -0.575 -0.727", "O 2.479 1.328 1.311", "H -1.549 1.276 -3.266", "H 0.718 1.368 -2.441", "H -0.454 -0.749 -2.504", "H -1.092 -3.605 1.325", "H 0.474 -4.260 -0.404", "H -1.369 -2.817 -0.948", "H 1.876 2.013 0.938", "H -0.342 0.395 2.240", "H 0.464 -1.272 1.215", "H 2.643 0.706 0.565", "H 0.787 3.585 -0.427", "H 1.975 -1.138 -0.379", "H 3.503 -1.124 -0.655", "H 1.208 0.400 2.119", "H -0.080 2.391 0.032"], "saddle 5": ["F 0.886 0.906 -1.657", "Si 0.145 -0.469 -1.058", "F -0.958 -0.363 -2.334", "O 1.134 -1.641 -1.733", "Si 2.638 -2.176 -1.369", "O 0.953 -0.219 0.447", "Si 0.621 -0.832 1.939", "F -1.297 1.169 -0.206", "F -0.971 -1.463 -0.278", "O 2.261 2.154 0.658", "O -3.704 0.259 0.606", "O -0.183 3.053 0.648", "O -3.714 -0.786 -2.038", "H 3.053 -3.121 -2.436", "H 3.619 -1.062 -1.312", "H 2.667 -2.892 -0.068", "H -0.697 -0.384 2.453", "H 0.673 -2.314 1.966", "H 1.675 -0.311 2.845", "H 1.923 1.232 0.523", "H 0.798 2.801 0.722", "H 2.699 2.145 1.523", "H -2.798 0.589 0.414", "H -3.579 -0.439 1.266", "H -3.834 -0.477 -1.114", "H -0.765 2.082 0.225", "H -0.492 3.247 1.549", "H -2.753 -0.688 -2.182"], "intermediate 4": ["F -1.551 1.946 -1.829", "Si -0.978 0.422 -1.391", "F -2.530 -0.091 -0.991", "O 0.667 0.861 -1.565", "Si 1.740 0.947 -2.785", "O -0.803 1.005 0.379", "Si 0.386 2.093 0.871", "F -1.122 -0.166 -2.967", "F -1.787 -0.255 2.154", "O 0.580 -1.130 3.003", "O -1.980 -2.554 0.877", "O 1.772 -1.505 0.583", "O -0.416 -1.273 -0.834", "H 2.993 1.537 -2.250", "H 1.258 1.806 -3.900", "H 2.057 -0.395 -3.342", "H 1.724 1.477 0.961", "H -0.040 2.494 2.235", "H 0.393 3.277 -0.008", "H -2.884 -2.731 0.576", "H -1.301 0.443 1.165", "H -0.321 -0.794 2.770", "H -2.043 -1.743 1.444", "H -1.065 -1.800 -0.279", "H 2.397 -0.782 0.422", "H 1.410 -1.337 1.493", "H 0.468 -1.317 -0.346", "H 0.976 -0.436 3.551"], "intermediate 5": ["F 1.558 -1.903 1.441", "Si 0.080 -1.484 0.704", "F -0.645 -2.837 1.419", "O 0.406 -2.296 -0.762", "Si 1.180 -1.944 -2.147", "O 0.759 0.062 0.229", "Si 2.182 0.756 0.677", "F -1.472 -0.959 0.190", "F -1.695 3.087 0.156", "O -0.998 1.934 2.492", "O -0.622 1.658 -1.391", "O -2.442 -0.190 -2.197", "O -0.364 -0.610 2.413", "H 0.545 -0.823 -2.890", "H 2.607 -1.587 -1.926", "H 1.139 -3.147 -3.018", "H 2.197 2.110 0.065", "H 2.294 0.910 2.149", "H 3.367 0.014 0.182", "H -1.223 2.443 -0.571", "H -0.102 1.027 -0.813", "H -1.250 2.373 1.647", "H -1.301 1.083 -1.831", "H -0.624 0.365 2.386", "H -2.134 -0.741 -2.932", "H -2.145 -0.655 -1.385", "H -1.065 -1.077 2.895", "H -0.233 2.433 2.818"], "saddle 6": ["F 1.726 -1.904 0.657", "Si 0.157 -1.473 0.151", "F -0.394 -2.784 1.003", "O 0.286 -1.986 -1.420", "Si 1.493 -2.451 -2.427", "O 0.628 0.161 0.187", "Si 2.054 0.861 0.649", "F -1.458 -0.967 0.034", "F -1.996 3.100 0.654", "O -0.847 2.021 2.900", "O -0.925 1.943 -1.129", "O -2.607 0.092 -2.211", "O -0.241 -0.693 2.847", "H 0.907 -2.638 -3.776", "H 2.556 -1.416 -2.500", "H 2.102 -3.731 -1.984", "H 1.847 2.323 0.502", "H 2.395 0.567 2.059", "H 3.177 0.454 -0.228", "H -1.545 2.592 -0.152", "H -0.354 1.270 -0.672", "H -1.249 2.417 2.097", "H -1.578 1.398 -1.639", "H -0.486 0.261 2.841", "H -2.278 -0.303 -3.033", "H -2.265 -0.484 -1.497", "H -1.067 -1.160 3.036", "H -0.036 2.531 3.048"], "saddle 7": ["F 1.110 -2.152 0.803", "Si -0.297 -1.252 1.138", "F -0.086 -1.482 2.796", "O -1.653 -0.227 1.307", "Si -3.263 -0.459 1.255", "O 0.781 0.234 1.184", "Si 2.438 0.244 1.377", "F -1.241 -2.654 0.998", "F -1.133 1.246 -1.651", "O 0.939 1.177 -3.278", "O 1.665 -1.277 -2.331", "O -0.216 2.280 0.382", "O -0.435 -1.035 -0.732", "H -3.920 0.865 1.409", "H -3.745 -1.340 2.353", "H -3.712 -1.047 -0.036", "H 2.799 1.664 1.605", "H 2.838 -0.562 2.549", "H 3.140 -0.235 0.164", "H 2.498 -1.215 -1.840", "H 0.261 1.276 0.837", "H 0.150 1.278 -2.682", "H 1.527 -0.375 -2.721", "H -0.783 -0.150 -1.069", "H -0.929 2.578 0.970", "H -0.662 1.944 -0.489", "H 0.394 -1.221 -1.265", "H 1.536 1.900 -3.033"]}, "notes_on_the_results": {"doubts": ["The highest point of the climb is the reactants' complex, and no saddle, so the barrier is only a rough one."]}, "run_times": ["search by a learned potential (OrbMol-v2) plus a model of solvation (28 atoms): 780 s on 32 vCPUs (AMD EPYC).", "convergence of saddles, with the descents to their ends, by B3LYP-D4 in C-PCM water, in PySCF, 11 runs (28 atoms): 267 to 945 s each on 16 vCPUs (AMD EPYC, Intel Xeon).", "relaxation of the lowest candidates by B3LYP-D4 in C-PCM water, in PySCF, 9 runs (28 atoms): 52 to 591 s each on 16 vCPUs (AMD EPYC, Intel Xeon).", "vibrations by B3LYP-D4 in C-PCM water, in PySCF, 15 runs (28 atoms): 503 to 1,178 s each on 32 vCPUs (AMD EPYC, Intel Xeon).", "def2-TZVPD single points in PySCF, in four functionals in SMD water, and in ωB97M-V also in C-PCM and a vacuum, 18 runs (28 atoms): 498 to 889 s each on 8 vCPUs (AMD EPYC, Intel Xeon).", "search by a learned potential (OrbMol-v2) plus a model of solvation, 3 runs (13 to 15 atoms): 125 to 422 s each on 16 vCPUs (AMD EPYC).", "relaxation of the lowest candidates by B3LYP-D4 in C-PCM water, in PySCF, 6 runs (2 to 15 atoms): 12 to 272 s each on 4 vCPUs (AMD EPYC, Intel Xeon).", "vibrations by B3LYP-D4 in C-PCM water, in PySCF (13 atoms): 110 s on 16 vCPUs (Intel Xeon).", "vibrations by B3LYP-D4 in C-PCM water, in PySCF, 5 runs (2 to 15 atoms): 7 to 337 s each on 4 vCPUs (AMD EPYC, Intel Xeon).", "def2-TZVPD single points in PySCF, in four functionals in SMD water, and in ωB97M-V also in C-PCM and a vacuum, 6 runs (2 to 15 atoms): 11 to 161 s each on 4 vCPUs (AMD EPYC).", "search by a learned potential (OrbMol-v2) plus a model of solvation, 3 runs (2 to 9 atoms): 11 to 175 s each on 4 vCPUs (AMD EPYC)."]}